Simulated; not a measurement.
{"material": "amorphous Nd₀.₇Ti₀.₃O₁.₆₅ on GaN", "family": "amorphous insulators on GaN and silicon carbide", "design": {"channel": "GaN", "host": "Nd", "guest": "Ti", "share": 0.3, "nitrogen": 0}, "what": "band alignment of amorphous Nd₀.₇Ti₀.₃O₁.₆₅ on GaN(0001)", "method": "The line-up is the mean of 10 stacks in r²SCAN, and the insulator's edges are the median of 6 vibrating cells in dielectric-dependent PBE0. All were quenched with the learned potential PET-MAD. The channel's edges are HSE06's, with spin–orbit coupling. The code is our DFT code, but for the channel's lattice and spin–orbit shift and the permittivity, which are VASP's. The interfaces are abrupt, with no interlayer. A stack has a gap if r²SCAN gives it over 0.3 eV at its one k-point. The others are averaged in, and the barriers are unsound if they are the majority. The optical permittivity is from r²SCAN in VASP.", "check_against_measurements": {"summary": "Barriers for holes were compared with 18 photoemission values from three groups, mostly of simple oxides on GaN. A change of insulator within one group's values was 0.63 eV off, against 1.03 eV for predicting no change, but among the metal oxides alone it was hardly better than predicting no change. Barriers for electrons failed the same check (1.6 eV off, no better than no change), and oxynitrides, the interface's own dipole and the other properties are unchecked.", "properties": {"barrier for holes": {"bar": "missed, with an error in a change of 0.63 eV, where 0.5 was allowed and predicting no change gives 1.03", "least_change_taken_as_resolved": "0.65 eV"}}, "failed": {"barrier for electrons": "an error in a change of 1.63 eV, against a bar of 0.50 and 1.60 for predicting no change"}}, "known_limit": "Against 12 measured cases on GaN and SiC, ten of this method's conduction edges were within about 0.8 eV, as often high as low. MgO's was about 3 eV too low, and that of an oxide of Al and Ti 1.5 eV too high. So a change in the barrier for electrons between insulators was no better than predicting none. Where our DFT code holds a lanthanide's 4f shell in the core, it uses pslibrary's PAW files with an added f projector. That projector was set by agreement with VASP, so a repeat in VASP isn't wholly independent.", "caveats": ["The learned potential treated Nd as La. DFT has Nd with its 4f shell in the core, so the edges leave out any 4f levels.", "By our own rule, a cell is partly crystallised if its cations' strongest Bragg peak is over half a perfect crystal's. Glassy ones have 0.15 to 0.4 of it, and some lie between.", "The hybrid's gaps of these glasses can miss those of real films by about 2 eV either way. Silica's is 9.9 eV against a measured 8.9 (Afanas'ev and Stesmans, 2000), and MgO's barriers on GaN are 2.3 eV for holes and 0.1 for electrons, against a measured 1.2 and 2.8 (Supardan and colleagues, 2019)."], "percent_of_stacks_with_a_gap": 100.0, "channel_gap_ev": 3.154, "values": {"electron_barrier_ev": 1.588, "hole_barrier_ev": 0.548, "insulator_gap_ev": 5.29, "density_g_cm3": 5.937, "optical_permittivity": 4.225}, "standard_errors_of_sampling": {"electron_barrier_ev": 0.099, "hole_barrier_ev": 0.077, "insulator_gap_ev": 0.114, "density_g_cm3": 0.073, "optical_permittivity": 0.073}, "partly_crystallised_but_counted_with_the_rest": {"stacks": "1 of 10", "cells_of_the_glass": "0 of 6"}, "definitions": "The barrier for holes is the channel's valence edge less the insulator's, and that for electrons is the insulator's conduction edge less the channel's. By our own rule, the glass's valence edge passes over one filled level for every 20 anions, which in oxides usually puts it 0.2 to 0.7 eV under the highest, and with nitrogen can put it further. Its conduction edge passes over up to as many empty levels that are spread over fewer than ten atoms.", "run_times": ["r²SCAN and HSE06 on the channel's crystal in our DFT code (4 atoms): 11 s on 16 vCPUs (Intel Xeon).", "melt, quench and vibrations of the glass with PET-MAD, 6 runs (98 atoms): 2,067 to 2,386 s each on 4 vCPUs (AMD EPYC).", "r²SCAN relaxation of the glass in our DFT code, 6 runs (98 atoms): 191 to 723 s each on 16 vCPUs (AMD EPYC, Intel Xeon).", "levels of the glass in our DFT code, once with HSE06 and twice with dielectric-dependent PBE0, 6 runs (98 atoms): 285 to 993 s each on 16 vCPUs (AMD EPYC, Intel Xeon).", "melt and quench of the insulator on the channel with PET-MAD, 10 runs (283 atoms): 814 to 1,801 s each on 16 vCPUs (AMD EPYC, Intel Xeon).", "r²SCAN relaxation of the stack in our DFT code, 10 runs (373 atoms): 473 to 1,385 s each on 16 vCPUs (AMD EPYC, Intel Xeon)."]}